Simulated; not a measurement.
{"formula": "CsSCN", "space_group": "Pnma", "property": "the elastic constants, and the bulk, shear and Young's moduli", "method": {"name": "small strains, starting from the crystal as relaxed in rVV10", "program": "VASP 6.6.1", "run_in": "rVV10", "as_run": ["VASP strained the relaxed crystal, in rVV10."], "in_general": "The cell is strained slightly along each independent direction, its atoms are relaxed, and the elastic constants are read from the stresses, in the ground state's own method and magnetic order. The moduli are Hill's means for a dense polycrystal at 0 K. They say how a perfect crystal gives at first, and nothing of when it yields or breaks. Our DFT code, VASP or ABINIT gives the forces and stresses, and our own scripts fit the constants to them. Outside our DFT code they also relax the atoms, and they correct VASP's stress for its cutoff."}, "notes": ["VASP strained the relaxed crystal, in rVV10."], "caution": "Some of these results are doubtful; see the notes after them.", "structure": {"cell": {"a": 7.936, "b": 6.193, "c": 8.286}, "sites": [["Cs", "4c", 0.1732, 0.25, 0.1084], ["C", "4c", 0.167, 0.25, 0.5612], ["N", "4c", 0.2825, 0.25, 0.4698], ["S", "4c", 0.0118, 0.25, 0.6922]], "relaxed_in": "rVV10", "starting_structure": "a calculated one from the Materials Project"}, "values": {"bulk_modulus_in_GPa": 18, "shear_modulus_in_GPa": 6, "Young's_modulus_in_GPa": 16}, "notes_on_the_results": {"notes": ["Elastic constants in GPa (atoms relaxed under strains of about 1%, x along a and y in the plane of a and b): C₁₁ = 23.2, C₁₂ = 9.7, C₁₃ = 20.0, C₂₂ = 30.7, C₂₃ = 8.1, C₃₃ = 35.6, C₄₄ = 2.8, C₅₅ = 9.6, C₆₆ = 3.8.", "A polycrystal, by Hill's mean: bulk modulus 17.9 GPa, shear modulus 5.7 GPa, Young's modulus 15.5 GPa, Poisson's ratio 0.36. The crystal is so anisotropic that the mean is only a rough guide, since Reuss's and Voigt's bounds put the shear modulus between 4.7 and 6.7 GPa."]}, "run_times": {"this_calculation": ["The learned potential PET-OMat, finite-difference Hessian to precondition DFT's relaxation, 7 runs (16 atoms): 9 to 13 s each on 4 vCPUs (Intel Xeon), summing to 85 s.", "VASP, rVV10 relaxation in a fixed cell for the elastic constants, 7 runs (16 atoms, 48 k-points): from 3.0 min (3 steps) to 7.4 min (6 steps) on 32 vCPUs, summing to 33 min.", "Together these used 18 vCPU-hours."]}}